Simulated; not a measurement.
{"formula": "Pb5Ti5O14", "space_group": "P1", "property": "point defect", "of": {"defect": "N on O's site", "site": ["O", "1a", 0.7962, 0.8851, 0.5879]}, "method": {"name": "HSE06 supercell at one k-point, with the atoms held where r²SCAN left them after a search in PBEsol, and corrected for its size", "program": "VASP 6.6.1, with our DFT code for the band gap and the permittivities, and pydefect 0.10.1 for the correction"}, "notes": ["Charges from +1 to −1 were calculated, in a supercell of 72 atoms whose images lie 9.8 Å apart. There, at one mean-value k-point, away from Γ, VASP relaxed eleven defect structures with PBEsol, and then, with r²SCAN, the best at each charge that the defect held. A relaxation stops, often at its first step in the second functional, once it is predicted to gain under 4 meV more in the first or 8 meV in the second, and that gain is counted. One that runs out of steps may have up to 50 meV left. The size correction (after Kumagai and Oba) uses a static permittivity of 18 to 66 by axis. Of three sites it is on the one that is lowest at a charge of −1, by 0.11 and 0.11 eV in PBEsol. Its other charges were started only there, and on another site its levels may differ. Of the 14 sites that O has, only three were calculated.", "Only the nearest neighbours are listed, so longer bonds may be left out."], "caution": "Some of these results are doubtful; see the notes after them.", "structure": {"cell": {"a": 6.003, "b": 7.093, "c": 8.505, "alpha": 77.42, "beta": 72.6, "gamma": 82.58}, "sites": [["Pb", "1a", 0, 0, 0], ["Pb", "1a", 0.1799, 0.8269, 0.6375], ["Pb", "1a", 0.4112, 0.6271, 0.2199], ["Pb", "1a", 0.6113, 0.429, 0.8156], ["Pb", "1a", 0.8039, 0.2216, 0.4088], ["Ti", "1a", 0.0509, 0.5223, 0.0145], ["Ti", "1a", 0.226, 0.3504, 0.602], ["Ti", "1a", 0.4351, 0.1352, 0.2098], ["Ti", "1a", 0.6155, 0.9598, 0.7982], ["Ti", "1a", 0.8335, 0.7419, 0.4054], ["O", "1a", -0.0089, 0.2037, 0.6751], ["O", "1a", -0.0026, 0.6831, 0.1817], ["O", "1a", 0.0916, 0.5857, 0.4852], ["O", "1a", 0.1903, 0.4918, 0.7851], ["O", "1a", 0.2039, 0.9879, 0.285], ["O", "1a", 0.3009, 0.3761, 0.0868], ["O", "1a", 0.3989, 0.2881, 0.3832], ["O", "1a", 0.4219, 0.7766, 0.8882], ["O", "1a", 0.4803, 0.1863, 0.6861], ["O", "1a", 0.6016, 0.0802, 0.9836], ["O", "1a", 0.6103, 0.5847, 0.4809], ["O", "1a", 0.6917, 0.9776, 0.2868], ["O", "1a", 0.7962, 0.8851, 0.5879], ["O", "1a", 0.7973, 0.3976, 0.0805]], "relaxed_in": "r²SCAN", "starting_structure": "a calculated one from the Alexandria database"}, "values": {"host_band_gap_eV": 1.38, "stable_charges": null, "transition_levels": [{"charges": "+1/-1", "above_valence_band_eV": null, "below_conduction_band_eV": null}]}, "ground_state": {"method": "r²SCAN", "program": "our DFT code", "energy_above_hull_meV_per_atom": 104, "magnetic_order": "none"}, "notes_on_the_results": {"notes": ["VASP then ran HSE06 on two of the defect's structures and on the perfect cell, with the atoms held. Those are the states that were stable in r²SCAN or might become so, and the hybrid hasn't tested any other charge. The valence-band top is the perfect cell's highest level, moved by r²SCAN's step from its k-point to the true top, and the gap of 1.4 eV is HSE06's by our DFT code. These values leave out spin–orbit coupling, which widens the ground state's gap by 0.06 eV.", "As the Fermi level rises through the gap, the defect's charge seems to go from +1 to −1. (+1/−1) isn't settled: at a charge of 0, not every starting structure settled in the search for a distortion that traps its hole. Whatever that state's energy, the charges +1 and −1 cross 0.66 eV above the valence-band top and 0.72 eV below the conduction-band bottom, so the acceptor level is at least that deep. The charge of +1 may not be stable at all, since the state at a charge of 0 may lie lower.", "Counting from the valence-band top, the study from r²SCAN's energies, in the same gap, has (+1/−1) unsettled at 0.58 eV.", "At a charge of −1, it has 2 Ti at 1.91 to 1.95 Å, where O had 2 Ti at 1.94 to 1.98 Å. At a charge of +1, it has 2 Ti at 1.91 to 2.01 Å, where O had 2 Ti at 1.94 to 1.98 Å.", "Not every starting structure settled in the search for a distortion that traps a hole at a charge of −1, so a lower state at a charge of 0 may have been missed.", "The remaining notes are on the crystal's structure and ground state.", "At its size, the gap in r²SCAN is typically 20 to 40% too narrow, by our tests, and can be under half the real one."], "on_the_method": {"known_error": "Only two deep acceptors' levels were checked, which were 0.06 and 0.13 eV deeper than measured."}}, "run_times": {"this_property": ["Our DFT code, r²SCAN single point (24 atoms, 32 k-points): 29 s on 4 vCPUs (AMD EPYC).", "Our DFT code, r²SCAN single point (24 atoms, 120 k-points): 26 s on 16 vCPUs (AMD EPYC).", "Our DFT code, HSE06 single point with band energies (24 atoms, 48 k-points, bands at 6 k-points): 5.8 min on 32 vCPUs (AMD EPYC).", "Our DFT code, r²SCAN single point with band energies (24 atoms, 60 k-points, bands at 4 k-points): 18 s on 16 vCPUs (AMD EPYC).", "Our DFT code, r²SCAN DFPT Γ-point phonons, permittivity and Born charges with their ground state (24 atoms, 75 k-points, further k-points of its own for the field's response): 4.3 min on 16 vCPUs (AMD EPYC).", "pydefect, finite-size charge corrections, 12 runs: 2 to 7 s each on 4 vCPUs, summing to 32 s.", "Its runs, timed or not, include those on the perfect crystal, and the semilocal search for the defect's structures."]}}